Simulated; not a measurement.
{"step": "Hf(MeCp)(NH)* → Hf(MeCp)N* + H*", "abbreviations": {"MeCp": "methylcyclopentadienyl, C6H7"}, "face": "HfN(100)", "about": "Part of a network of reactions for the thermal atomic layer deposition of HfN on itself. The slab was cut from the crystal at rev-vdW-DF2's lattice (a = 4.529 Å), and is 6.9 Å thick, with its lowest 50% of atoms held and Hf and N outermost. In rev-vdW-DF2 it had the lowest surface energy of 6 endings with the film's own formula, of 6 low-index faces that aren't polar, each in its smallest cell. In rev-vdW-DF2's tests of this slab with Cl, CO and an adatom, a finer k-mesh than the energies' moved an energy of adsorption by up to 0.02 eV (1.1%), a wider cell (where the site was the same) by 0.01 eV (0.6%), and more held layers by 0.07 eV (3.0%), where the percentages are of those energies' mean size. Its low work function can bring the program's warning of density in the vacuum, but 7.5 Å more vacuum moved the energies of NH₃, NH₂ and Br by at most 0.001 eV (0.1% of their binding). Vibrations are taken on a rigid slab, so by the reduced mass the stretch of a bond to one of its N, other than H's, can be a quarter or more too low.", "method": "Plane-wave PAW DFT in our DFT code. rev-vdW-DF2 made the structures and vibrations, from starts that learned potentials proposed, and r²SCAN+rVV10, optB88-vdW and RPBE are single points on those structures. optB88-vdW is close kin to rev-vdW-DF2, so their agreement shows little, and RPBE has no dispersion, so it binds large fragments too weakly. A star marks what is adsorbed. Each fragment is alone in its cell on a clean face, where a film that grows is crowded and rough. Energies are electronic, with no zero-point energy unless they say so. The slab is Hf40N40, with its lowest 40 atoms held, in a cell of 1.03 nm² by 27.5 Å, with a dipole correction. Its k-mesh is 2×2 shifted for structures and 3×3 for energies, which are extrapolated from a Gaussian smearing of 0.2 eV. Each energy had a search for lower electronic states. rev-vdW-DF2's also tested for a magnet, and the other methods have spin only where it found one. Wavenumbers are with the slab held still, so by the reduced mass the stretch of a bond to one of its atoms is too low, by up to about half where that atom is much the lighter. Reactants and products are each at their lowest found, and apart, from runs that aren't among those timed here. Atoms count as bonded within 1.22 times the sum of their covalent radii plus 0.1 Å, and hollows of different stacking aren't told apart.", "search": "The learned potential PET-MAD began 18 scans and 40 guesses with the bonds half made, and refined the lowest, which it also tried at 24 other places. Another learned potential climbed from 32 copies of the lowest tops. DFT tried 4 of the lowest paths, and a lower one may exist. Moves between sites and conformers are taken to be faster than the step. One calculator jumped between all these structures, which is the likely cause of any warning on its trajectory's energy.", "known_errors": ["Against 15 barriers of small molecules on Ru, Rh, Ir and NiAl, derived from measurements (three are those of functionals that match molecular beams, one of them RPBE), the mean absolute error was 0.41 eV (46% of the mean size) in rev-vdW-DF2, 0.50 (55%) in r²SCAN+rVV10, 0.35 (39%) in optB88-vdW and 0.16 (18%) in RPBE. On average rev-vdW-DF2 put the 7 from the gas 0.56 eV (77%) too low, the 5 splittings on the surface 0.29 eV (31%) too low and the 3 recombinations 0.28 eV (22%) too high. In rev-vdW-DF2, 29 differences between them of over 0.2 eV (0.87 on average) were 58% off, and 86% had the right sign. So rev-vdW-DF2 missed our pass mark (0.2 eV and 25%, with differences under 50% off and 85% right in sign). RPBE met it. Trends between faces are barely tested. No measured case had a halogen, a precursor or a large ligand, or was on Mo or a silicide.", "In all 26 whole reactions that were checked against tabulated enthalpies (of metal halides, carbonyls and RuO₄), all four methods put the way from the gaseous precursor to the film too far uphill, by a mean 1.6 to 1.9 eV a molecule (47% to 57% of the mean size). Their spread doesn't show this error, and how it's shared among the steps is unknown.", "A random 162 steps were searched again on PET-MAD alone, about three times as hard and from another seed. In rev-vdW-DF2 its top was over 0.1 eV lower (about 14% of a typical barrier) in 24, and that much higher in 11. Only 10 of the lower ones were converged saddles that lead to the products, and those were at most 0.5 eV lower.", "As a test of the program alone, VASP made r²SCAN+rVV10 single points on the same structures for 1099 steps of smaller fragments without spin. Its barriers differed from our DFT code's by a mean 0.004 eV (0.6% of their mean size), and by at most 0.03."], "outcome": "The top is a saddle that was converged on DFT's forces, with a negative curvature along its mode. DFT relaxations from its two sides gave the structures before and after it. Those could stop at 0.05 eV/Å, so either may be a shelf and no true minimum.", "top_above_the_reactants_eV": {"rev-vdW-DF2": 1.01, "r²SCAN+rVV10": 1.01, "optB88-vdW": 1.03, "RPBE": 1.06, "range": "0.05 eV, 5% of their mean size (0.02 eV without RPBE)"}, "reaction_energy_eV": {"rev-vdW-DF2": 0.56, "r²SCAN+rVV10": 0.35, "optB88-vdW": 0.4, "RPBE": 0.49, "range": "0.21 eV, 47% of their mean size (0.21 eV without RPBE)", "signs": "agree"}, "rates": {"about": "By transition-state theory, at kT/h over the highest in free energy of the top and the two sides, with no tunnelling, diffusion or count of equivalent paths. Where two fragments meet, a constant is per site, and is to be multiplied by both coverages. The adsorbate's atoms vibrate harmonically on a rigid slab, with imaginary modes and those under 50 cm⁻¹ raised to that, which understates the entropy of what is loosely bound.", "°C": [200, 300, 400], "forward": {"rev-vdW-DF2_zero_point_change_to_the_top_eV": -0.11, "rev-vdW-DF2_prefactor_over_the_top_at_300_°C_per_s": "4.2e+12", "log10_rate_constant_per_s": {"rev-vdW-DF2": [3.1, 4.8, 5.9], "r²SCAN+rVV10": [3.1, 4.7, 5.9], "optB88-vdW": [2.9, 4.6, 5.8], "RPBE": [2.5, 4.3, 5.5], "range": [0.6, 0.5, 0.4], "range_without_RPBE": [0.2, 0.2, 0.1]}}, "backward": {"rev-vdW-DF2_zero_point_change_to_the_top_eV": 0.01, "rev-vdW-DF2_prefactor_over_the_top_at_300_°C_per_s": "3.3e+12", "log10_rate_constant_per_s": {"rev-vdW-DF2": [7.6, 8.5, 9.1], "r²SCAN+rVV10": [5.4, 6.7, 7.5], "optB88-vdW": [5.7, 6.9, 7.7], "RPBE": [6.3, 7.4, 8.2], "range": [2.2, 1.8, 1.6], "range_without_RPBE": [2.2, 1.8, 1.6]}}}, "in_rev-vdW-DF2": {"apart": {"Hf(MeCp)(NH)*": "Hf to 4 Hf and 1 N; N to 1 Hf", "Hf(MeCp)N*": "Hf to 4 Hf and 1 N; C to 1 Hf; N to 1 Hf", "H*": "H to 1 Hf"}, "along_the_path": {"before": {"eV_against_the_top_on_the_structures_mesh": -1.0, "parting_N15–H16_Å": 1.02, "bonded": "Hf to 4 Hf and 1 N; N to 1 Hf"}, "top": {"eV_against_the_top_on_the_structures_mesh": 0.0, "parting_N15–H16_Å": 1.46, "bonded": "Hf to 4 Hf and 1 N; C to 1 Hf; N to 1 Hf"}, "after": {"eV_against_the_top_on_the_structures_mesh": -1.41, "parting_N15–H16_Å": 2.92, "bonded": "Hf to 4 Hf and 1 N; N to 1 Hf; H to 1 Hf"}}, "at_the_top": {"bonds_to_the_slab_Å": {"Hf1–N(s)": [2.17], "Hf1–Hf(s)": [3.07, 3.16, 3.25, 3.26], "C13–Hf(s)": [2.84], "N15–Hf(s)": [2.05]}, "own_bonds_Å": {"Hf1–C6": 2.61, "C2–C6": 1.5, "Hf1–C7": 2.52, "C6–C7": 1.42, "Hf1–C9": 2.51, "C7–C9": 1.43, "Hf1–C11": 2.59, "C9–C11": 1.41, "Hf1–C13": 2.63, "C6–C13": 1.44, "C11–C13": 1.43, "Hf1–N15": 1.94, "Hf1–H16": 1.92}, "bader_charge_e": -0.65, "bader_charges_e": {"Hf1": 1.53, "C2": 0.03, "C6": -0.1, "C7": -0.17, "C9": -0.17, "C11": -0.15, "C13": -0.28, "N15": -1.33}, "work_function_eV": {"clean": 2.87, "with_it": 3.28}, "d_band_centre_of_the_bonded_atoms_when_clean_eV": 1.45, "largest_move_of_a_slab_atom_Å": 0.31, "wavenumbers_cm-1": "1261i 52 59 77 90 107 128 143 166 219 236 261 314 327 535 596 600 623 709 740 755 773 809 831 848 922 960 999 1009 1027 1057 1202 1219 1329 1351 1376 1380 1430 1436 1471 1556 2917 2965 3011 3016 3116 3127 3141", "structure_Å": "Hf1 0.00 0.00 2.15; C2 -3.30 -0.97 3.51; H3 -2.95 -1.91 3.95; H4 -3.65 -1.19 2.48; H5 -4.18 -0.63 4.09; C6 -2.23 0.07 3.51; C7 -1.13 0.14 4.40; H8 -0.85 -0.64 5.11; C9 -0.45 1.38 4.20; H10 0.44 1.71 4.73; C11 -1.13 2.09 3.19; H12 -0.88 3.08 2.82; C13 -2.22 1.28 2.74; H14 -3.08 1.64 2.15; N15 1.60 -1.09 2.14; H16 0.39 -1.88 1.98; Hf(s) 1.05 2.13 -0.07; Hf(s) 2.11 -1.00 0.15; Hf(s) -2.09 1.10 -0.09; Hf(s) -1.05 -2.04 -0.03; N(s) -0.01 0.07 -0.02"}}, "run_times": ["a search for a fragment's poses with the learned potential PET-MAD (96 atoms): 904 s on 16 vCPUs (AMD EPYC).", "a search for a step's saddles with the learned potential PET-MAD (96 atoms): 1,128 s on 16 vCPUs (AMD EPYC).", "rev-vdW-DF2 search for a saddle and its ends in our DFT code, with the learned potential PET-MAD choosing the steps, 2 runs (96 atoms): 910 to 1,337 s each on 16 vCPUs (AMD EPYC).", "rev-vdW-DF2 relaxation of a slab in our DFT code (80 atoms): 41 s on 16 vCPUs (AMD EPYC).", "rev-vdW-DF2 single point on a slab in our DFT code, with a search for lower electronic states, 3 runs (80 to 96 atoms): 36 to 625 s each on 16 vCPUs (AMD EPYC, Intel Xeon).", "r²SCAN+rVV10 single point on a slab in our DFT code, with a search for lower electronic states, 2 runs (80 to 96 atoms): 328 to 515 s each on 16 vCPUs (Intel Xeon).", "optB88-vdW single point on a slab in our DFT code, with a search for lower electronic states, 2 runs (80 to 96 atoms): 97 to 99 s each on 16 vCPUs (AMD EPYC, Intel Xeon).", "RPBE single point on a slab in our DFT code, with a search for lower electronic states, 2 runs (80 to 96 atoms): 116 to 156 s each on 16 vCPUs (Intel Xeon).", "searches for saddles and their ends with a learned potential, and not DFT (96 atoms): 8 s on one shared H100.", "rev-vdW-DF2 force constants of an adsorbate by finite differences in our DFT code, 3 runs (96 atoms): 687 to 2,387 s each on 16 vCPUs (AMD EPYC, Intel Xeon)."]}